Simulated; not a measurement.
{"formula": "TlRhUS3", "space_group": "Cmcm", "property": "magnetic ground state among collinear orders", "method": {"name": "r²SCAN", "program": "dft", "known_error": "On compounds of Ce, Yb and the actinides in our tests, it told rightly whether a magnet has a net moment or is an antiferromagnet in 29 of 41, and gave moments to 30 of 43 that have no magnetic order. Its competing phases and elements may have used any of our builds. Put on one zero, their energies agreed within 0.13 meV per atom in nine of ten, but about one magnetic run in fifty ended in another state."}, "notes": ["The moments are spins alone, and a site's is that within a sphere whose radius is about 0.4 of its atom's shortest bond.", "A label such as S2 counts that element's sites, in the structure's order.", "The values with spin–orbit coupling rest on a further run, with no atom moved and the spins started along c. All the others leave it out. A small change in an actinide's spin doesn't show that the coupling matters little.", "A partly filled 5f shell has several states in r²SCAN, and a calculation can end in one that is up to 0.1 eV per atom above the lowest, with another gap and another ranking of the magnetic orders.", "The moments on uranium are the spins alone, without the orbital moment, which opposes the spin and is usually as large or larger. The real moments on uranium, and their order, may be quite different, or they may vanish.", "The fillings of the 5f orbitals in these states weren't compared, so some of the difference between them may not be a coupling of the spins.", "r²SCAN puts the filled 5f levels of uranium too high and the empty ones too low, which can close a gap.", "r²SCAN can give a metal moments that are too large, or that the real one lacks, and can choose the wrong order."], "caution": "Some of these results are doubtful; see the notes after them.", "values": {"magnetic_order": "antiferromagnetic", "kind_of_order_is_decided_in_this_method": true, "net_moment_μB_per_formula_unit": 0.0, "site_moments_μB": {"U": [1.54, -1.54], "S2": [0.06, -0.06]}, "with_spin_orbit": {"sizes_of_spin_moments_μB": {"U": 1.35}}, "without_it_on_the_same_k_points": {"sizes_of_spin_moments_μB": {"U": 1.54}}, "list_of_orders": [{"order": "the ground state's order (spins opposed in none of the U–U pairs at 3.78 Å, all at 5.20 Å and none at 7.31 Å)", "energy_meV_per_magnetic_atom": -26}, {"order": "spins opposed in none of the U–U pairs at 3.78 Å, all at 5.20 Å and all at 7.31 Å", "energy_meV_per_magnetic_atom": -22}, {"order": "parallel spins", "energy_meV_per_magnetic_atom": 0}, {"order": "spins opposed in all of the U–U pairs at 3.78 Å, none at 5.20 Å and half at 7.31 Å", "energy_meV_per_magnetic_atom": 2.8}]}, "structure": {"cell": {"a": 3.797, "b": 14.044, "c": 10.419}, "sites": [["Tl", "4c", 0, 0.2512, 0.25], ["Rh", "4c", 0, 0.5543, 0.25], ["U", "4a", 0, 0, 0], ["S", "4c", 0, 0.9583, 0.25], ["S", "8f", 0, 0.3696, 0.5431]], "relaxed_in": "r²SCAN", "starting_structure": "a calculated one from the Alexandria database"}, "ground_state": {"method": "r²SCAN", "program": "dft", "energy_above_hull_meV_per_atom": 51}, "notes_on_the_results": {"notes": ["By their coarse meshes of k-points, the list's energies can be several meV off.", "Spins are parallel out to 3.80 Å, and opposed in all of the U–U pairs at 5.21 Å and in all at 6.45 Å. The spins form alternating (001) layers, 5.2 Å apart. The pairs that S bridges at over 140° are U–S–U at 5.21 Å (155°), all opposed.", "This is the lowest state found from 18 collinear starts. The list's distances and energies, per U, are from rougher runs with fewer k-points, on one structure close to the final one. With the two compared states relaxed and with the full k-points, this state lies 22 meV per U below parallel spins. The list leaves out further states, from +5.9 up.", "Spin–orbit coupling takes the ground state's density of states at the Fermi level from 0.47 to 0.57 per eV per atom."]}}